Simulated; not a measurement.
{"formula": "Pd2TiIn", "space_group": "Fm-3m", "property": "relaxed structure and ground state", "method": {"name": "PBE", "program": "dft", "in_general": "The crystal is relaxed with density functional theory in a plane-wave PAW code, using PBE, a GGA functional, with spin. DFT starts from a learned potential's guess (PET-MAD or PET-OMat) where that lies near the starting structure, and from the starting structure too where the guess goes far. A few collinear magnetic orders are tried wherever a moment survives, and the relaxation keeps the starting symmetry unless such an order lowers it. All this is at 0 K, for perfectly ordered crystals, without zero-point energy, spin–orbit coupling, a Hubbard U or long-range dispersion forces."}, "structure": {"cell": {"a": 6.456}, "sites": [["Pd", "8c", 0.25, 0.25, 0.25], ["Ti", "4a", 0, 0, 0], ["In", "4b", 0.5, 0.5, 0.5]], "relaxed_in": "PBE", "starting_structure": "a calculated one from the Materials Cloud three-dimensional crystals database, as copied in the data set Massive Atomic Diversity", "before_relaxation": {"space_group": "Fm-3m", "cell": {"a": 6.359}, "sites": [["Pd", "8c", 0.25, 0.25, 0.25], ["Ti", "4a", 0, 0, 0], ["In", "4b", 0.5, 0.5, 0.5]]}}, "values": {"volume_Å3_per_atom": 16.82, "density_g_per_cm3": 9.27, "formation_energy_eV_per_atom": -0.568, "band_gap_eV": 0.0, "magnetic_order": "none"}, "notes_on_the_results": {"notes": ["Relaxed Pd₂TiIn: space group Fm-3m, 4 atoms in the primitive cell, 16.82 Å³ per atom, 9.27 g/cm³", "Neighbours: Pd has 4 In at 2.80 Å, 4 Ti at 2.80 Å and 6 Pd at 3.23 Å. Ti has 8 Pd at 2.80 Å and 6 In at 3.23 Å. In has 8 Pd at 2.80 Å and 6 Ti at 3.23 Å.", "Formation energy: −0.568 eV per atom, from fcc Pd (space group Fm-3m), hcp Ti (space group P6_3/mmc) and tetragonal In (space group I4/mmm).", "Magnetism: no moments. No lower state came from starting with parallel or opposed spins. The first, coarse run had moments, which died in the relaxation.", "Band gap (PBE): none, so it is a metal. The density of states at the Fermi level, averaged over about 0.1 eV, is 0.92 per eV per atom."]}, "run_times": {"this_calculation": ["PBE single point, 12 runs: from 4 s (4 atoms, 5×5×5 k-mesh, spin-polarised) to 10 s (8 atoms, 256 k-points, spin-polarised, light settings) on 4 vCPUs (AMD EPYC), summing to 81 s.", "PBE relaxation, 3 runs (4 atoms): from 8 s to 10 s (both of those: 8×8×8 k-mesh, spin-polarised, 5 steps) on 4 vCPUs (AMD EPYC), summing to 27 s.", "PBE single point with band energies (4 atoms, 9×9×9 k-mesh, bands at 132 k-points): 8 s on 4 vCPUs (AMD EPYC).", "Together these used 7.7 vCPU-minutes."]}}